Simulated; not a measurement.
{"formula": "FeRhAs4", "space_group": "P2/m", "property": "electric field gradients and quadrupole couplings", "method": {"name": "r²SCAN", "program": "dft", "known_error": "In our tests on 74 crystals, none a known magnet or with a U, 83 quadrupole couplings lay typically 10% from the measured ones, but small ones can be far off, and in four salts with nearly degenerate d orbitals Fe's Mössbauer splittings were mostly 1.6 to 3 times too large."}, "notes": ["The gradients are for atoms at rest. Vzz is the tensor's principal value of largest size. A coupling is the size of eQVzz/h, for the isotope's tabulated quadrupole moment Q (Stone, IAEA, INDC(NDS)-0833, 2021). A site's number counts its element's sites in the structure's order.", "The remaining notes are on the crystal's structure and ground state.", "r²SCAN puts the magnetic metals Cr, Fe and Co too low in energy beside many of their compounds, so one that has been made can seem unstable, most of all where that element is among its competing phases.", "r²SCAN can give a metal moments that are too large, or that the real one lacks, and can choose the wrong order."], "caution": "Some of these results are doubtful; see the notes after them.", "values": {"sites": {"Fe": {"Vzz_1e21_V_per_m2": 7.12, "asymmetry": 0.94}, "Rh": {"Vzz_1e21_V_per_m2": 8.85, "asymmetry": 0.82}, "As1": {"Vzz_1e21_V_per_m2": -16.9, "asymmetry": 0.61, "Vzz_axis": "towards a neighbouring Fe", "isotope": "75As", "quadrupole_coupling_size_MHz": 127, "highest_NQR_line_MHz": 67.5}, "As2": {"Vzz_1e21_V_per_m2": -15.9, "asymmetry": 0.15, "isotope": "75As", "quadrupole_coupling_size_MHz": 119, "highest_NQR_line_MHz": 59.8}}}, "structure": {"cell": {"a": 5.274, "b": 3.066, "c": 6.057, "beta": 89.9}, "sites": [["Fe", "1a", 0, 0, 0], ["Rh", "1h", 0.5, 0.5, 0.5], ["As", "2m", 0.1677, 0, 0.6419], ["As", "2n", 0.3133, 0.5, 0.1257]], "relaxed_in": "r²SCAN", "starting_structure": "a calculated one, made by putting other elements into a structure from the Materials Project or the Crystallography Open Database and relaxing it with the learned potential PET-OMat"}, "ground_state": {"method": "r²SCAN", "program": "dft", "energy_above_hull_meV_per_atom": 31, "magnetic_order": "antiferromagnetic"}, "notes_on_the_results": {"notes": ["By Löwdin's projections, As1's p orbital along the axis of Vzz holds 1.27 electrons, and the two across it 1.04 each on average; As2's p orbital along the axis of Vzz holds 1.29 electrons, and the two across it 1.07 each on average. These counts move charge from anions to cations, so they compare only between sites with like neighbours, and to about 0.03 electron. In our tests such counts followed large changes of a gradient, but not always those of about 10%.", "At Fe and Rh, a coarser mesh of k-points may change the gradient by up to a quarter, or by 0.04 × 10²¹ V/m² where it is small.", "The gradients are those of the magnetic state, whose order, uneven filling of the orbitals or slight distortion can give a site a gradient or an asymmetry that the structure's symmetry forbids. Where it makes a site's atoms differ, the largest is given. Vzz runs from −15.9 to −13.8 at As2 and from +8.15 to +8.85 at Rh. An NQR line leaves out the hyperfine field of that order, which would split it.", "Where the asymmetry is near 1, Vzz's sign and axis say little.", "The remaining notes are on the crystal's structure and ground state.", "In its magnetic order, a distortion shifts atoms by up to 0.04 Å, which is averaged out in the structure that is given."]}, "run_times": {"this_property": ["r²SCAN single point with electric field gradients, 2 runs (24 atoms, spin-polarised): 86 s (216 k-points) and 3.2 min (512 k-points) on 16 vCPUs (AMD EPYC).", "r²SCAN single point (24 atoms, 216 k-points, spin-polarised): 1.9 min on 16 vCPUs (AMD EPYC).", "Together these used 1.7 vCPU-hours."]}}